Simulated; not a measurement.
{"series": "A free film of a compound in the phase polar orthorhombic (Pca2₁) with (110) faces, 8 layers of cations thick, at its crystal's own lattice, with 4 × (H2O taken up) on each face of the cell", "what_changes": "the compound", "about": "These values are gathered from the members' own records, and the series may have further members that aren't given here. A pair of members is compared in the methods that have both. The methods disagree on it if two put it in opposite orders, each by more than any stated margin, and it's otherwise too close to tell if one is within that margin. Signs are counted likewise. A percentage is null where the mean size is within the margin. Agreement between methods doesn't show that they're right.", "quantities": [{"quantity": "the mean surface energy of its two faces, against free H2O at 0 K, in J/m²", "methods_and_checks": ["Single points, in VASP unless another code is named, on r²SCAN+rVV10 structures that the learned potential PET-MAD searched, at 0 K with static nuclei. One-shot HSE06 is HSE06's energy and levels on r²SCAN+rVV10's orbitals, without self-consistency. r²SCAN+rVV10's adsorption energies of water, with no vibrations, against 10 heats measured on oxides' powders: 39% off on average (our mark is 25%), and 10 are too large in size; the changes between them are 59% off (mark 50%), and 26 of 33 go the right way. This missed our marks. r²SCAN+rVV10's adsorption energies of water and ammonia, with no vibrations, against 6 from thermal desorption off single faces of TiO2 and MgO: 24% off on average (our mark is 25%), and 5 are too large in size; the changes between them are 40% off (mark 50%), and 6 of 6 go the right way. This met our marks. r²SCAN+rVV10's surface energies with water, against 7 measured on powders: 62% off on average (our mark is 25%), and 0 are too large in size; the changes between them are 92% off (mark 50%), and 13 of 17 go the right way. This missed our marks. A search with twice the effort, from another seed, found a lower form, by over 0.02 J/m², in 3 of 34 films with an ending or moved ions that keep their phase. The largest gain was 0.09 J/m², or 8% of their mean surface energy. The records give the forms so found, but a film with no such start may have missed as much."], "members": [{"member": "HfO2", "note": "Some of its molecules are on no cation, and its levels depend on how those are turned, so they aren't compared.", "r²SCAN+rVV10": -0.682, "r²SCAN": -0.674, "PBEsol": -0.738, "LDA": -1.196, "one-shot HSE06": -0.493}, {"member": "ZrO2", "note": "Some of its molecules are on no cation, and its levels depend on how those are turned, so they aren't compared.", "r²SCAN+rVV10": -0.67, "r²SCAN": -0.658, "PBEsol": -0.712, "LDA": -1.146, "one-shot HSE06": -0.484}, {"member": "Hf0.5Zr0.5O2", "note": "Some of its molecules are on no cation, and its levels depend on how those are turned, so they aren't compared.", "r²SCAN+rVV10": -0.683, "r²SCAN": -0.673, "PBEsol": -0.731, "LDA": -1.179, "one-shot HSE06": -0.495}], "agreement": {"margin": 0.02, "all methods": {"on_each_member's_sign": {"agree": 3, "disagree": 0}, "on_each_pair's_order": {"agree": 0, "disagree": 0, "too_close_to_tell": 3}}, "r²SCAN against r²SCAN+rVV10": {"on_each_member's_sign": {"agree": 3, "disagree": 0}, "on_each_pair's_order": {"agree": 0, "disagree": 0, "too_close_to_tell": 3}, "mean_difference": 0.01, "mean_absolute_difference_as_percent_of_the_mean_size": 1.5, "mean_absolute_difference_in_changes_between_members_as_percent_of_their_mean_size": null}, "PBEsol against r²SCAN+rVV10": {"on_each_member's_sign": {"agree": 3, "disagree": 0}, "on_each_pair's_order": {"agree": 0, "disagree": 0, "too_close_to_tell": 3}, "mean_difference": -0.0487, "mean_absolute_difference_as_percent_of_the_mean_size": 7.2, "mean_absolute_difference_in_changes_between_members_as_percent_of_their_mean_size": null}, "LDA against r²SCAN+rVV10": {"on_each_member's_sign": {"agree": 3, "disagree": 0}, "on_each_pair's_order": {"agree": 0, "disagree": 0, "too_close_to_tell": 3}, "mean_difference": -0.495, "mean_absolute_difference_as_percent_of_the_mean_size": 73.0, "mean_absolute_difference_in_changes_between_members_as_percent_of_their_mean_size": null}, "one-shot HSE06 against r²SCAN+rVV10": {"on_each_member's_sign": {"agree": 3, "disagree": 0}, "on_each_pair's_order": {"agree": 0, "disagree": 0, "too_close_to_tell": 3}, "mean_difference": 0.188, "mean_absolute_difference_as_percent_of_the_mean_size": 27.7, "mean_absolute_difference_in_changes_between_members_as_percent_of_their_mean_size": null}}}, {"quantity": "the film's energy over the compound's usual crystal, against free H2O at 0 K, in meV per cation", "methods_and_checks": ["Single points, in VASP unless another code is named, on r²SCAN+rVV10 structures that the learned potential PET-MAD searched, at 0 K with static nuclei. One-shot HSE06 is HSE06's energy and levels on r²SCAN+rVV10's orbitals, without self-consistency. r²SCAN+rVV10's adsorption energies of water, with no vibrations, against 10 heats measured on oxides' powders: 39% off on average (our mark is 25%), and 10 are too large in size; the changes between them are 59% off (mark 50%), and 26 of 33 go the right way. This missed our marks. r²SCAN+rVV10's adsorption energies of water and ammonia, with no vibrations, against 6 from thermal desorption off single faces of TiO2 and MgO: 24% off on average (our mark is 25%), and 5 are too large in size; the changes between them are 40% off (mark 50%), and 6 of 6 go the right way. This met our marks. r²SCAN+rVV10's surface energies with water, against 7 measured on powders: 62% off on average (our mark is 25%), and 0 are too large in size; the changes between them are 92% off (mark 50%), and 13 of 17 go the right way. This missed our marks. A search with twice the effort, from another seed, found a lower form, by over 0.02 J/m², in 3 of 34 films with an ending or moved ions that keep their phase. The largest gain was 0.09 J/m², or 8% of their mean surface energy. The records give the forms so found, but a film with no such start may have missed as much."], "members": [{"member": "HfO2", "note": "Some of its molecules are on no cation, and its levels depend on how those are turned, so they aren't compared.", "r²SCAN+rVV10": -149.4, "r²SCAN": -130.2, "PBEsol": -150.0, "LDA": -291.9, "one-shot HSE06": -68.6}, {"member": "ZrO2", "note": "Some of its molecules are on no cation, and its levels depend on how those are turned, so they aren't compared.", "r²SCAN+rVV10": -159.6, "r²SCAN": -140.9, "PBEsol": -154.1, "LDA": -292.3, "one-shot HSE06": -78.0}, {"member": "Hf0.5Zr0.5O2", "note": "Some of its molecules are on no cation, and its levels depend on how those are turned, so they aren't compared.", "r²SCAN+rVV10": -156.8, "r²SCAN": -137.9, "PBEsol": -154.0, "LDA": -294.9, "one-shot HSE06": -75.5}], "agreement": {"margin": 3.0, "all methods": {"on_each_member's_sign": {"agree": 3, "disagree": 0}, "on_each_pair's_order": {"agree": 0, "disagree": 0, "too_close_to_tell": 3}}, "r²SCAN against r²SCAN+rVV10": {"on_each_member's_sign": {"agree": 3, "disagree": 0}, "on_each_pair's_order": {"agree": 2, "disagree": 0, "too_close_to_tell": 1}, "mean_difference": 18.9, "mean_absolute_difference_as_percent_of_the_mean_size": 12.2, "mean_absolute_difference_in_changes_between_members_as_percent_of_their_mean_size": 4.9}, "PBEsol against r²SCAN+rVV10": {"on_each_member's_sign": {"agree": 3, "disagree": 0}, "on_each_pair's_order": {"agree": 2, "disagree": 0, "too_close_to_tell": 1}, "mean_difference": 2.57, "mean_absolute_difference_as_percent_of_the_mean_size": 1.9, "mean_absolute_difference_in_changes_between_members_as_percent_of_their_mean_size": 59.8}, "LDA against r²SCAN+rVV10": {"on_each_member's_sign": {"agree": 3, "disagree": 0}, "on_each_pair's_order": {"agree": 0, "disagree": 0, "too_close_to_tell": 3}, "mean_difference": -138.0, "mean_absolute_difference_as_percent_of_the_mean_size": 88.7, "mean_absolute_difference_in_changes_between_members_as_percent_of_their_mean_size": 96.1}, "one-shot HSE06 against r²SCAN+rVV10": {"on_each_member's_sign": {"agree": 3, "disagree": 0}, "on_each_pair's_order": {"agree": 2, "disagree": 0, "too_close_to_tell": 1}, "mean_difference": 81.2, "mean_absolute_difference_as_percent_of_the_mean_size": 52.3, "mean_absolute_difference_in_changes_between_members_as_percent_of_their_mean_size": 7.8}}}, {"quantity": "the energy of the change from the bare film, against free H2O at 0 K, in eV for each (H2O taken up)", "methods_and_checks": ["Single points, in VASP unless another code is named, on r²SCAN+rVV10 structures that the learned potential PET-MAD searched, at 0 K with static nuclei. One-shot HSE06 is HSE06's energy and levels on r²SCAN+rVV10's orbitals, without self-consistency. r²SCAN+rVV10's adsorption energies of water, with no vibrations, against 10 heats measured on oxides' powders: 39% off on average (our mark is 25%), and 10 are too large in size; the changes between them are 59% off (mark 50%), and 26 of 33 go the right way. This missed our marks. r²SCAN+rVV10's adsorption energies of water and ammonia, with no vibrations, against 6 from thermal desorption off single faces of TiO2 and MgO: 24% off on average (our mark is 25%), and 5 are too large in size; the changes between them are 40% off (mark 50%), and 6 of 6 go the right way. This met our marks. r²SCAN+rVV10's surface energies with water, against 7 measured on powders: 62% off on average (our mark is 25%), and 0 are too large in size; the changes between them are 92% off (mark 50%), and 13 of 17 go the right way. This missed our marks. A search with twice the effort, from another seed, found a lower form, by over 0.02 J/m², in 3 of 34 films with an ending or moved ions that keep their phase. The largest gain was 0.09 J/m², or 8% of their mean surface energy. The records give the forms so found, but a film with no such start may have missed as much."], "members": [{"member": "HfO2", "note": "Some of its molecules are on no cation, and its levels depend on how those are turned, so they aren't compared.", "r²SCAN+rVV10": -1.569, "r²SCAN": -1.421, "PBEsol": -1.378, "LDA": -1.747, "one-shot HSE06": -1.233}, {"member": "ZrO2", "note": "Some of its molecules are on no cation, and its levels depend on how those are turned, so they aren't compared.", "r²SCAN+rVV10": -1.482, "r²SCAN": -1.341, "PBEsol": -1.298, "LDA": -1.664, "one-shot HSE06": -1.169}, {"member": "Hf0.5Zr0.5O2", "note": "Some of its molecules are on no cation, and its levels depend on how those are turned, so they aren't compared.", "r²SCAN+rVV10": -1.52, "r²SCAN": -1.376, "PBEsol": -1.334, "LDA": -1.702, "one-shot HSE06": -1.199}], "agreement": {"margin": 0.03, "all methods": {"on_each_member's_sign": {"agree": 3, "disagree": 0}, "on_each_pair's_order": {"agree": 2, "disagree": 0, "too_close_to_tell": 1}}, "r²SCAN against r²SCAN+rVV10": {"on_each_member's_sign": {"agree": 3, "disagree": 0}, "on_each_pair's_order": {"agree": 3, "disagree": 0}, "mean_difference": 0.144, "mean_absolute_difference_as_percent_of_the_mean_size": 9.5, "mean_absolute_difference_in_changes_between_members_as_percent_of_their_mean_size": 8.0}, "PBEsol against r²SCAN+rVV10": {"on_each_member's_sign": {"agree": 3, "disagree": 0}, "on_each_pair's_order": {"agree": 3, "disagree": 0}, "mean_difference": 0.187, "mean_absolute_difference_as_percent_of_the_mean_size": 12.3, "mean_absolute_difference_in_changes_between_members_as_percent_of_their_mean_size": 8.0}, "LDA against r²SCAN+rVV10": {"on_each_member's_sign": {"agree": 3, "disagree": 0}, "on_each_pair's_order": {"agree": 3, "disagree": 0}, "mean_difference": -0.181, "mean_absolute_difference_as_percent_of_the_mean_size": 11.9, "mean_absolute_difference_in_changes_between_members_as_percent_of_their_mean_size": 4.6}, "one-shot HSE06 against r²SCAN+rVV10": {"on_each_member's_sign": {"agree": 3, "disagree": 0}, "on_each_pair's_order": {"agree": 2, "disagree": 0, "too_close_to_tell": 1}, "mean_difference": 0.323, "mean_absolute_difference_as_percent_of_the_mean_size": 21.2, "mean_absolute_difference_in_changes_between_members_as_percent_of_their_mean_size": 26.4}}}, {"quantity": "the mean surface stress, in N/m", "methods_and_checks": ["Single points, in VASP unless another code is named, on r²SCAN+rVV10 structures that the learned potential PET-MAD searched, at 0 K with static nuclei. One-shot HSE06 is HSE06's energy and levels on r²SCAN+rVV10's orbitals, without self-consistency. It hasn't been checked against measurements. A search with twice the effort, from another seed, found a lower form, by over 0.02 J/m², in 3 of 34 films with an ending or moved ions that keep their phase. The largest gain was 0.09 J/m², or 8% of their mean surface energy. The records give the forms so found, but a film with no such start may have missed as much."], "members": [{"member": "HfO2", "note": "Some of its molecules are on no cation, and its levels depend on how those are turned, so they aren't compared.", "r²SCAN+rVV10": -0.63}, {"member": "ZrO2", "note": "Some of its molecules are on no cation, and its levels depend on how those are turned, so they aren't compared.", "r²SCAN+rVV10": -0.26}, {"member": "Hf0.5Zr0.5O2", "note": "Some of its molecules are on no cation, and its levels depend on how those are turned, so they aren't compared.", "r²SCAN+rVV10": -0.47}]}, {"quantity": "the polar shift in the film's middle, as a percentage of the crystal's", "methods_and_checks": ["Single points, in VASP unless another code is named, on r²SCAN+rVV10 structures that the learned potential PET-MAD searched, at 0 K with static nuclei. One-shot HSE06 is HSE06's energy and levels on r²SCAN+rVV10's orbitals, without self-consistency. It hasn't been checked against measurements. A search with twice the effort, from another seed, found a lower form, by over 0.02 J/m², in 3 of 34 films with an ending or moved ions that keep their phase. The largest gain was 0.09 J/m², or 8% of their mean surface energy. The records give the forms so found, but a film with no such start may have missed as much. With hydrogen on the faces, the levels depend on which of several nearly tied arrangements is lowest. In 33 of our first 94 watered films with several forms, those within 0.1 eV of each other differed by over 0.5 eV in the vacuum's step, and by up to 1.9 eV, or 30% of an ionisation energy."], "members": [{"member": "HfO2", "note": "Some of its molecules are on no cation, and its levels depend on how those are turned, so they aren't compared.", "r²SCAN+rVV10": 97.0}, {"member": "ZrO2", "note": "Some of its molecules are on no cation, and its levels depend on how those are turned, so they aren't compared.", "r²SCAN+rVV10": 96.0}, {"member": "Hf0.5Zr0.5O2", "note": "Some of its molecules are on no cation, and its levels depend on how those are turned, so they aren't compared.", "r²SCAN+rVV10": 96.0}]}]}